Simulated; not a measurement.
{"formula": "Na3NpO4(OH)2", "space_group": "Fdd2", "property": "Pockels effect", "method": {"name": "r²SCAN perturbation theory for χ⁽²⁾, the Raman tensors, the Born charges and the vibrations at Γ, in a clamped cell at 0 K and at low optical frequency", "program": "The DFT code, with our own scripts for combining those by Veithen, Gonze and Ghosez's formula", "known_error": "The error of these figures isn't known, since our tests against measurement counted no such run."}, "notes": ["The values leave out spin–orbit coupling.", "The remaining notes are on the crystal's structure and ground state.", "Where empty 5f levels set the gap, that in r²SCAN can be far narrower than a hybrid functional's, and we haven't tested it against measurement.", "With spin–orbit coupling a gap in r²SCAN is usually too narrow, so it needn't be nearer the real one than the gap without."], "caution": "Some of these results are doubtful; see the notes after them.", "values": {"largest_r_pm_per_V": null, "largest_n3r_pm_per_V": null, "largest_n3r_over_the_permittivity_along_the_field_pm_per_V": null}, "structure": {"cell": {"a": 5.927, "b": 20.072, "c": 10.211}, "sites": [["Na", "8a", 0, 0, 0], ["Na", "16b", 0.0042, 0.0911, 0.3422], ["Np", "8a", 0, 0, 0.6656], ["O", "16b", 0.0579, 0.3205, 0.402], ["O", "16b", 0.1054, 0.3027, 0.7851], ["O", "16b", 0.1094, 0.3022, 0.0482], ["H", "16b", 0.0065, 0.3624, 0.3651]], "relaxed_in": "r²SCAN", "starting_structure": "a measured one from the Crystallography Open Database"}, "ground_state": {"method": "r²SCAN", "program": "dft", "energy_above_hull_meV_per_atom": 5, "magnetic_order": "none"}, "notes_on_the_results": {"notes": ["This run failed a check, so its figures are only in these notes, as calculated, and aren't given as values. The polar vibrations' springs are so weak, above all that of the one at 29 cm⁻¹, that an error of 0.06 eV/Å² in the force constants could change the result by more than a quarter. That vibration's kinetic energy is 57% Np, 25% O and 18% Na.", "The electrons' response keeps r²SCAN's own gap, which is about 1.7 eV on its k-mesh, though a mesh can miss the band edges. The cell is clamped, as above its acoustic resonances, so the part that a piezoelectric strain adds is left out.", "r in pm/V, with its electrons' and its ions' parts in brackets, and x, y and z along a, b and c: r₄₂ = +7.11 (+0.70, +6.40), r₂₃ = +1.45 (+0.70, +0.76), r₃₃ = +0.35 (−0.27, +0.62), r₅₁ = +0.11 (+0.34, −0.23), r₁₃ = −0.05 (+0.36, −0.41), and symmetry gives the rest.", "The largest coefficient for any polarisation of the light and direction of the field is 7.16 pm/V, for light polarised at θ = 45° from z and φ = 90° from x, and a field at θ = 83° from z and φ = 90° from x. The clamped permittivity along that field is 15.2.", "Of that coefficient, taken as positive, the electrons give +0.72 pm/V and the ions +6.44. The ions' largest part comes from the vibration at 29 cm⁻¹ (+4.75 pm/V, with its kinetic energy 57% on Np, 25% on O and 18% on Na). With the force constants stiffer by an assumed error of 0.06 eV/Å², the largest r would be about 5.40 pm/V. With them as much softer, it could change far more.", "The electrons' refractive index n at low frequency is 1.663 for light polarised along a, 1.714 along b and 1.706 along c. A field E changes the refractive index n by −n³rE/2.", "The product n³r reaches 35.8 pm/V, for about the same light and field as r.", "The ratio of n³r to the clamped permittivity along the field reaches 2.69 pm/V, for light polarised at θ = 48° from z and φ = 90° from x, and a field at θ = 38° from z and φ = 90° from x. There n is 1.710, the clamped permittivity is 9.51, and r is 5.11 pm/V, of which the electrons give +0.64 pm/V and the ions +4.48. The ions' largest part comes from the vibration at 29 cm⁻¹ (+2.94 pm/V, with its kinetic energy 57% on Np, 25% on O and 18% on Na). With the force constants stiffer by an assumed error of 0.06 eV/Å², the r in the largest n³r over the permittivity would be about 4.02 pm/V. With them as much softer, it could change far more.", "The k-points, the basis and the real-space grids leave an error of up to about 7% of the largest entry of χ⁽²⁾ or of the Raman tensors. That is the program's own bound, whose part from the k-points was 2 to 25 times the true error in our tests. The groups that contain hydrogen are held in one orientation here. In a real crystal such groups often turn or are disordered, which can average their share of the effect away."]}, "run_times": {"this_property": ["r²SCAN DFPT Raman tensors and χ⁽²⁾ with their ground state (24 atoms, 4×4×4 k-mesh, 4×4×4 k-mesh for the field's response in a reduced basis): 35 min on 16 vCPUs (Intel Xeon).", "r²SCAN DFPT Γ-point phonons, permittivity and Born charges with their ground state (24 atoms, 48 k-points, 96-point k-mesh for the field's response in a reduced basis): 11 min on 16 vCPUs (AMD EPYC).", "Together these used 12 vCPU-hours."]}}